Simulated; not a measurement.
{"formula": "K3Ta2AsS11", "space_group": "Cc", "property": "relaxed structure and ground state", "method": {"name": "SCAN", "program": "VASP 6.6.1", "in_general": "The crystal is relaxed with density functional theory in VASP, a plane-wave PAW code, using SCAN, a meta-GGA functional, with spin. DFT starts from a learned potential's guess (PET-MAD or PET-OMat) where that lies near the starting structure, and from the starting structure too where the guess goes far. A few collinear magnetic orders are tried wherever a moment survives, and the relaxation keeps the starting symmetry unless such an order lowers it. All this is at 0 K, for perfectly ordered crystals, without zero-point energy, spin–orbit coupling, a Hubbard U or long-range dispersion forces. VASP gives the energies, forces and stresses, and our own optimiser moves the atoms and the cell, with the stress corrected for the finite cutoff."}, "structure": {"cell": {"a": 14.381, "b": 12.591, "c": 9.554, "beta": 99.9}, "sites": [["K", "4a", 0, 0.0661, 0], ["K", "4a", 0.1233, 0.414, 0.7599], ["K", "4a", 0.2454, 0.0719, 0.6612], ["Ta", "4a", 0.1997, 0.2295, 0.2806], ["Ta", "4a", 0.3891, 0.2914, 0.0977], ["As", "4a", 0.4631, 0.1496, 0.8327], ["S", "4a", 0.0369, 0.1674, 0.6864], ["S", "4a", 0.0963, 0.3031, 0.0733], ["S", "4a", 0.1183, 0.3484, 0.4283], ["S", "4a", 0.1325, 0.0795, 0.3335], ["S", "4a", 0.204, 0.2045, 0.026], ["S", "4a", 0.3029, 0.4571, 0.0379], ["S", "4a", 0.3079, 0.4069, 0.2449], ["S", "4a", 0.3321, 0.2501, 0.4799], ["S", "4a", 0.3668, 0.1654, 0.3093], ["S", "4a", 0.3995, 0.3109, 0.8432], ["S", "4a", 0.4055, 0.0987, 0.0305]], "relaxed_in": "SCAN", "starting_structure": "a measured one from the Crystallography Open Database", "before_relaxation": {"space_group": "Cc", "cell": {"a": 14.257, "b": 12.415, "c": 9.451, "beta": 100.12}, "sites": [["K", "4a", 0, 0.0671, 0], ["K", "4a", 0.1236, 0.4172, 0.7559], ["K", "4a", 0.2477, 0.0752, 0.6657], ["Ta", "4a", 0.2015, 0.2287, 0.2781], ["Ta", "4a", 0.3895, 0.2894, 0.094], ["As", "4a", 0.4659, 0.1484, 0.8279], ["S", "4a", 0.0386, 0.1686, 0.6828], ["S", "4a", 0.0967, 0.3052, 0.0686], ["S", "4a", 0.1202, 0.3489, 0.4289], ["S", "4a", 0.1321, 0.0787, 0.3321], ["S", "4a", 0.2045, 0.2043, 0.0201], ["S", "4a", 0.3028, 0.4581, 0.035], ["S", "4a", 0.3089, 0.4073, 0.2439], ["S", "4a", 0.336, 0.2475, 0.4804], ["S", "4a", 0.3691, 0.1612, 0.3073], ["S", "4a", 0.3999, 0.3108, 0.8359], ["S", "4a", 0.4057, 0.0947, 0.0237]]}}, "values": {"volume_Å3_per_atom": 25.06, "density_g_per_cm3": 3.53, "formation_energy_eV_per_atom": -0.968, "band_gap_eV": 2.13, "least_direct_gap_eV": 2.2, "magnetic_order": "none"}, "measured": ["Measured at 100 K: a = 14.257 Å, b = 12.415 Å, c = 9.451 Å and β = 100.12° (Bera et al., Journal of the American Chemical Society, 2008; COD 4101693). The relaxed volume is 3.5% larger. In the measured cell, the relaxed fractional coordinates put every atom within 0.08 Å of its measured place."], "notes_on_the_results": {"notes": ["Relaxed K₃Ta₂AsS₁₁: space group Cc, 34 atoms in the primitive cell, 25.06 Å³ per atom, 3.53 g/cm³", "Neighbours: K1 has 10 S at 3.23 to 3.73 Å [2 more S at 4.11 to 4.15 Å]. K2 has 11 S at 3.26 to 3.97 Å and 1 As at 3.89 Å [1 more S at 4.12 Å]. K3 has 10 S at 3.15 to 4.00 Å and 1 As at 3.42 Å [1 more S at 4.21 Å]. Ta1 has 7 S at 2.22 to 2.78 Å [distorted TaS₇ pentagonal bipyramid]. Ta2 has 7 S at 2.21 to 2.85 Å [distorted TaS₇ pentagonal bipyramid]. As has 3 S (1 at 2.24, 1 at 2.26 and 1 at 2.28 Å) and 2 K at 3.42 and 3.89 Å. S1 and S4 have 1 Ta at 2.21 to 2.22 Å and 4 K at 3.15 to 3.43 Å. S2 has 1 S at 2.09 Å, 1 Ta at 2.45 Å (S–S–Ta 65°) and 3 K (1 at 3.31, 1 at 3.39 and 1 at 3.97 Å). S3 has 1 As at 2.26 Å, 1 Ta at 2.48 Å (As–S–Ta 108°) and 2 K at 3.26 and 3.40 Å. S5 has 1 S at 2.09 Å, 2 Ta at 2.46 and 2.85 Å and 3 K (1 at 3.38, 1 at 3.71 and 1 at 3.73 Å). S6 and S8 have 1 S at 2.07 to 2.08 Å, 1 Ta at 2.44 to 2.46 Å (S–S–Ta 65 to 66°) and 2 K at 3.21 to 3.42 Å. S7 has 1 S at 2.07 Å, 2 Ta at 2.45 and 2.78 Å and 2 K at 3.37 and 3.51 Å. S9 has 1 S at 2.08 Å, 2 Ta at 2.50 and 2.63 Å and 2 K at 3.62 and 3.93 Å. S10 has 1 As at 2.24 Å, 1 Ta at 2.47 Å (As–S–Ta 93°) and 1 K at 3.73 Å. S11 has 1 As at 2.28 Å, 1 Ta at 2.53 Å (As–S–Ta 90°) and 3 K (1 at 3.50, 1 at 3.53 and 1 at 3.88 Å). The shortest Ta–Ta distance is 3.57 Å, K–Ta 3.99 Å and K–K 4.00 Å.", "Formation energy: −0.968 eV per atom, from bcc K (space group Im-3m), bcc Ta (space group Im-3m), grey As (space group R-3m) and orthorhombic S₈ (space group Fddd).", "Magnetism: no moments survive from a start with parallel spins.", "Band gap (SCAN): 2.13 eV, indirect, from the zone-boundary point k = (1, 0, 0) to a point near k = (0.86, 0, −0.58). At their nearest, the two edges' k-points lie 0.28 Å⁻¹ apart. The least direct gap is 2.20 eV, at a point near k = (0.77, 0.2, 0.38). Here k is in the reciprocal axes of the conventional cell."]}, "run_times": {"this_calculation": ["The learned potential PET-MAD, first guess at the structure, which DFT may not use (34 atoms): 16 s on 4 vCPUs (AMD EPYC).", "VASP, SCAN single point, 2 runs (34 atoms): 7.1 min (9 k-points, spin-polarised, light settings) and 12 min (30 k-points) on 16 vCPUs.", "The learned potential PET-OMat, finite-difference Hessian to precondition DFT's relaxation (34 atoms): 25 s on 4 vCPUs (AMD EPYC).", "VASP, SCAN relaxation (34 atoms, 9 k-points, 5 steps): 33 min on 16 vCPUs (Intel Xeon).", "VASP, SCAN single point with band energies (34 atoms, 12 k-points, bands at 157 k-points): 99 min on 16 vCPUs (AMD EPYC).", "Together these used 40 vCPU-hours."]}}